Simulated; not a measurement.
{"formula": "Ba6Pd2P", "space_group": "Pnnm", "property": "electric field gradients and quadrupole couplings", "method": {"name": "r²SCAN", "program": "dft", "known_error": "In our tests on 74 crystals, none a known magnet or with a U, 83 quadrupole couplings lay typically 10% from the measured ones, but small ones can be far off, and in four salts with nearly degenerate d orbitals Fe's Mössbauer splittings were mostly 1.6 to 3 times too large."}, "notes": ["The gradients are for atoms at rest. Vzz is the tensor's principal value of largest size. A coupling is the size of eQVzz/h, for the isotope's tabulated quadrupole moment Q (Stone, IAEA, INDC(NDS)-0833, 2021). A site's number counts its element's sites in the structure's order.", "The gradients are those of the magnetic state, whose order, uneven filling of the orbitals or slight distortion can give a site a gradient or an asymmetry that the structure's symmetry forbids. Where it makes a site's atoms differ, the largest is given. An NQR line leaves out the hyperfine field of that order, which would split it."], "caution": "Some of these results are doubtful; see the notes after them.", "structure": {"cell": {"a": 7.67, "b": 8.067, "c": 13.487}, "sites": [["Ba", "4g", 0.2199, 0.1671, 0], ["Ba", "8h", 0.2383, 0.6735, 0.1629], ["Pd", "4e", 0, 0, 0.1783], ["P", "2c", 0, 0.5, 0]], "relaxed_in": "r²SCAN", "starting_structure": "a calculated one from the Alexandria database"}, "values": {"sites": {"Ba1": {"Vzz_1e21_V_per_m2": -9.24, "asymmetry": 0.13, "Vzz_axis": "towards a neighbouring P", "isotope": "137Ba", "quadrupole_coupling_size_MHz": 52.7, "highest_NQR_line_MHz": 26.4}, "Ba2": {"Vzz_1e21_V_per_m2": -10.3, "asymmetry": 0.76, "Vzz_axis": "at 16° to its shortest bond (to P)", "isotope": "137Ba", "quadrupole_coupling_size_MHz": 58.6, "highest_NQR_line_MHz": 32.0}, "Pd": {"Vzz_1e21_V_per_m2": null}, "P": {"Vzz_1e21_V_per_m2": -1.2, "asymmetry": 0.75}}}, "ground_state": {"method": "r²SCAN", "program": "dft", "energy_above_hull_meV_per_atom": 54, "magnetic_order": "ferromagnetic", "kind_of_order_is_decided_in_this_method": false}, "notes_on_the_results": {"notes": ["In 10²¹ V/m², Vzz comes out as +2.01 (asymmetry 0.69) at Pd. That isn't given as a value, since it's what is left of large parts that cancel, on which our codes have disagreed.", "At P, a coarser mesh of k-points may change the gradient by up to a quarter, or by 0.04 × 10²¹ V/m² where it is small.", "The remaining notes are on the crystal's structure and ground state.", "The magnetic order is undecided, since a rougher run with opposed spins, which are slight within the atomic spheres, ended near or below parallel spins and wasn't followed up. DFT often gives a metal weak moments that the real one lacks, so this one's may not be real."]}, "run_times": {"this_property": ["r²SCAN single point with electric field gradients, with its SCF unconverged, 2 runs (18 atoms, 224 k-points, spin-polarised): 14 to 28 min each on 16 vCPUs.", "r²SCAN single point with electric field gradients (18 atoms, 224 k-points, spin-polarised): 7.4 min on 32 vCPUs (AMD EPYC).", "r²SCAN single point with electric field gradients (18 atoms, 120 k-points, spin-polarised): 12 min on 16 vCPUs (AMD EPYC).", "Together these used 18 vCPU-hours."]}}